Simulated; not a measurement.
{"formula": "Ni7Rh2Pd", "space_group": "P-1", "property": "orbital make-up of the electronic states", "method": {"name": "r²SCAN, with Löwdin's projections of the states", "program": "our DFT code", "known_error": "In our tests on 61 crystals, our DFT code and VASP agreed within 0.05 eV on a centre and 1 point on a share nine times in ten, but another choice of orbitals often changes a share by 10 to 60% of itself, and typically moves a centre by 0.1 eV, or by 0.3 for an early metal's d and 0.7 for a metal's p."}, "notes": ["Our DFT code projects the states on free atoms' orbitals, made orthogonal by Löwdin's method, and our own script averages over energy, so counts and shares are approximate.", "A shell's centre is the mean energy of the middle 80% of its filled states, over all its element's atoms, and its marks are the means around their 10% and 90% points. Its count includes its share of the bonds, so a formally empty shell has one too.", "Energies are from the Fermi level, and states are counted down to −12 eV. A shell may have gaps between its marks, so its centre is a mean and needn't be a level. Weight in a distant band can pull a mark far out, and the centre too.", "Densities of states are of both spins, and are converged to about 5%, except beside narrow peaks and in dips. Those at the Fermi level are averaged over about 0.1 eV, so beside a steep edge they take in its tail.", "The rest of the states lies in shells that aren't named, such as most elements' outer s, or in no orbital, as between the atoms. Most metals' empty p shells aren't projected on, so their neighbours' counts and shares take in part of that weight.", "The remaining notes are on the crystal's structure and ground state.", "r²SCAN can give a metal moments that are too large, or that the real one lacks, and can choose the wrong order."], "caution": "The crystal's structure or ground state is in some doubt; see the notes after the results.", "structure": {"cell": {"a": 4.401, "b": 4.458, "c": 6.748, "alpha": 102.91, "beta": 108.48, "gamma": 99.55}, "sites": [["Ni", "1a", 0, 0, 0], ["Ni", "2i", 0.1986, 0.5919, 0.1916], ["Ni", "2i", 0.396, 0.1901, 0.3934], ["Ni", "2i", 0.4011, 0.7036, 0.9031], ["Rh", "2i", 0.2133, 0.1086, 0.7123], ["Pd", "1g", 0, 0.5, 0.5]], "relaxed_in": "r²SCAN", "starting_structure": "a calculated one from the Alexandria database"}, "values": {"filled_shells": {"Ni 3d": {"electrons_per_atom": 8.8, "centre_eV": -2.27, "lower_mark_eV": -4.3, "upper_mark_eV": -0.7}, "Rh 4d": {"electrons_per_atom": 8.3, "centre_eV": -3.09, "lower_mark_eV": -5.4, "upper_mark_eV": -0.7}, "Pd 4d": {"electrons_per_atom": 9.3, "centre_eV": -3.73, "lower_mark_eV": -5.6, "upper_mark_eV": -1.1}}, "states_at_the_fermi_level_per_eV_per_atom": 0.99, "mean_states_per_eV_per_atom_in_ranges_from_the_fermi_level": {"−1.5 to 0 eV": 1.67, "−0.3 to 0 eV": 0.92, "0 to 0.3 eV": 1.17, "0 to 1.5 eV": 0.72}, "shares_at_the_fermi_level_percent": {"Ni 3d": 73, "Rh 4d": 16, "Pd 4d": 4, "the rest": 7}, "states_at_the_fermi_level_per_eV_per_atom_of_its_element": {"Ni 3d": 1.04, "Rh 4d": 0.79, "Pd 4d": 0.44}}, "ground_state": {"method": "r²SCAN", "program": "our DFT code", "energy_above_hull_meV_per_atom": 35, "magnetic_order": "ferromagnetic"}, "notes_on_the_results": {"notes": ["Within 1.5 eV of the Fermi level the density of states, per eV and atom and averaged over about 0.1 eV, is highest (2.52) at −1.40 eV. Within 1.5 eV of the Fermi level it is lowest (0.30) at the upper end of that range.", "The remaining notes are on the crystal's structure and ground state.", "The ground state leaves out spin–orbit coupling, which is strong on Rh, and can change or remove the moments, and with them the order and any gap."]}, "run_times": {"this_property": ["Our DFT code, r²SCAN single point with density of states (10 atoms, 486 k-points, 2,816-point k-mesh for the density of states, spin-polarised): 3.1 min on 16 vCPUs (AMD EPYC)."]}}